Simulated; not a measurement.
{"formula": "Cs3Li2Br5", "space_group": "Imm2", "property": "band gap", "method": {"name": "HSE06, without phonons or spin–orbit coupling, but for the values that name the coupling", "program": "dft"}, "structure": {"cell": {"a": 4.355, "b": 25.077, "c": 6.039}, "sites": [["Cs", "2a", 0, 0, 0], ["Cs", "4d", 0, 0.1211, 0.4972], ["Li", "4d", 0, 0.2838, 0.4681], ["Br", "2b", 0, 0.5, 0.0012], ["Br", "4d", 0, 0.2637, 0.055], ["Br", "4d", 0, 0.3824, 0.5045]], "relaxed_in": "r²SCAN+rVV10", "starting_structure": "a calculated one from the Alexandria database"}, "values": {"band_gap_eV": 5.61, "gap_type": "direct", "valence_top_at": "Γ", "conduction_bottom_at": "Γ", "least_direct_gap_eV": 5.61, "band_gap_with_spin_orbit_eV": 5.53}, "ground_state": {"method": "r²SCAN+rVV10", "program": "dft", "energy_above_hull_meV_per_atom": 0, "band_gap_eV": 5.1, "magnetic_order": "none"}, "notes_on_the_results": {"notes": ["The gap with spin–orbit coupling is HSE06's, less the 0.08 eV that the coupling takes from the gap in r²SCAN on this structure."], "on_the_method": {"known_error": "In our tests on ten ionic halides to which it gave 4 to 6 eV, HSE06 was 1.1 to 2.6 eV narrower than the measured band gap."}}, "run_times": {"this_property": ["HSE06 single point with band energies (10 atoms, 15 k-points, bands at 6 k-points): 12 s on 16 vCPUs (Intel Xeon).", "r²SCAN single point, 2 runs (10 atoms): 12 s (120 k-points) and 15 s (36 k-points) on 4 vCPUs (Intel Xeon).", "r²SCAN single point with band energies, 2 runs (10 atoms, 36 k-points): 8 s (bands at 4 k-points) and 19 s (bands at 50 k-points) on 4 vCPUs (Intel Xeon).", "r²SCAN+SOC single point with band energies (10 atoms, 36 k-points, with a search for the band edges over many further k-points): 21 s on 16 vCPUs (Intel Xeon).", "Together these used 12 vCPU-minutes.", "Of these, the runs added for a study of the band edges with spin–orbit coupling (methods run: r²SCAN, r²SCAN+SOC) used 9.2 vCPU-minutes.", "A calculation may also rest on runs that weren't added for it."]}}